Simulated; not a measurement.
{"formula": "Cu5PSe4Cl2", "space_group": "Amm2", "property": "band gap", "method": {"name": "HSE06, without phonons or spin–orbit coupling, but for the values that name the coupling", "program": "dft", "known_error": "In our tests on 80 compounds of Cu or Ag, HSE06 missed the measured gap by 0.35 eV on average, and was usually too narrow."}, "notes": ["Coordinates of k are in the reciprocal axes of the conventional cell.", "The remaining notes are on the crystal's structure and ground state.", "r²SCAN binds monovalent Cu in halides too weakly against divalent Cu and the metal, by 0.3 to 0.5 eV for each Cu atom in our tests against measurement. So it makes the real CuCl, CuBr and CuI unstable, and halides with less Cu too stable."], "structure": {"cell": {"a": 7.15, "b": 10.942, "c": 5.923}, "sites": [["Cu", "2a", 0, 0, 0], ["Cu", "8f", 0.2859, 0.1734, 0.4778], ["P", "2b", 0.5, 0, 0.9218], ["Se", "4c", 0.2399, 0, 0.713], ["Se", "4e", 0.5, 0.1728, 0.1371], ["Cl", "4d", 0, 0.1642, 0.2653]], "relaxed_in": "r²SCAN", "starting_structure": "a calculated one from the Alexandria database"}, "values": {"band_gap_eV": 1.84, "gap_type": "indirect", "valence_top_at": "zone-boundary point k = (0, 1, 0)", "conduction_bottom_at": "Γ", "least_direct_gap_eV": 1.87, "least_direct_gap_at": "zone-boundary point k = (0, 1, 0)", "band_gap_with_spin_orbit_eV": 1.84}, "ground_state": {"method": "r²SCAN", "program": "dft", "energy_above_hull_meV_per_atom": 57, "band_gap_eV": 0.92, "magnetic_order": "none"}, "notes_on_the_results": {"notes": ["Spin–orbit coupling doesn't change the gap in r²SCAN on this structure, and so is taken not to change HSE06's."]}, "run_times": {"this_property": ["HSE06 single point with band energies (12 atoms, 90 k-points, bands at 6 k-points): 4.4 min on 16 vCPUs (Intel Xeon).", "r²SCAN+SOC single point with band energies (12 atoms, 72 k-points, with a search for the band edges over many further k-points): 77 s on 16 vCPUs (Intel Xeon).", "Together these used 91 vCPU-minutes.", "Of these, the runs added for a study of the band edges with spin–orbit coupling (methods run: r²SCAN+SOC) used 21 vCPU-minutes.", "A calculation may also rest on runs that weren't added for it."]}}